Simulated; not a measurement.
{"formula": "SrRh2Sn4", "space_group": "Pnma", "property": "Bader charges", "method": {"name": "r²SCAN, with Bader's analysis of the density", "program": "our DFT code", "known_error": "In our tests on over 100 crystals, our DFT code's and VASP's mean charges of an element differed by 0.01 e in the median, and by about 0.3 e at most, in perchlorates, where our DFT code's match a calculation with all the electrons."}, "notes": ["Sites are numbered by element in the order of the structure's list, and are given only where an element's atoms differ by 0.05 e or more.", "A Bader charge is not an oxidation state: in a salt it's usually smaller, and in an alloy it also counts how the atoms share the space.", "Our own script averages the atoms' charges, and gives any maximum of the density on a bond between two like atoms of a non-metal or metalloid to those atoms.", "Electrons between the atoms, as in an electride, count as an atom's unless the density has a maximum there.", "The values leave out spin–orbit coupling."], "values": {"mean_charges_e": {"Sr": 1.3, "Rh": -1.02, "Sn": 0.19}, "charges_of_unlike_sites_e": {"Sn1": 0.46, "Sn2": 0.05, "Sn3": 0.18, "Sn4": 0.05}, "mean_basin_volumes_Å3": {"Sr": 17.7, "Rh": 22.0, "Sn": 22.8}}, "structure": {"cell": {"a": 18.706, "b": 4.509, "c": 7.245}, "sites": [["Sr", "4c", 0.1424, 0.25, 0.0032], ["Rh", "4c", 0.2131, 0.25, 0.5157], ["Rh", "4c", 0.4646, 0.25, 0.7563], ["Sn", "4c", 0.0678, 0.25, 0.4804], ["Sn", "4c", 0.3048, 0.25, 0.2215], ["Sn", "4c", 0.3178, 0.25, 0.8072], ["Sn", "4c", 0.469, 0.25, 0.3672]], "relaxed_in": "r²SCAN", "starting_structure": "a calculated one from the Alexandria database"}, "ground_state": {"method": "r²SCAN", "program": "our DFT code", "energy_above_hull_meV_per_atom": 25, "magnetic_order": "none"}, "run_times": {"this_property": ["Our DFT code, r²SCAN single point with Bader charges (28 atoms, 140 k-points): 71 s on 16 vCPUs (Intel Xeon)."]}}